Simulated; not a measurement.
{"formula": "Sr4SnI4", "space_group": "C2/m", "property": "spin–orbit splittings at the band edges", "method": {"name": "r²SCAN with spin–orbit coupling", "program": "dft", "known_error": "In our tests on 11 semiconductors with no atom heavier than tellurium, r²SCAN's split-off energies were typically 5% under the measured ones (in Carrier and Wei, arXiv:cond-mat/0403409), while its gaps are usually too narrow, and its spin splittings have had only one test against measurement (Sakano et al., arXiv:1205.3005)."}, "notes": ["The bands, and so the gap, were made self-consistent with spin–orbit coupling, with no atom moved.", "The crystal has an inversion, which with time reversal keeps every level twofold, so no band's spins are split.", "Coordinates of k are in the reciprocal axes of the conventional cell."], "caution": "The crystal's structure or ground state is in some doubt; see the notes after the results.", "values": {"r²SCAN_gap_without_the_coupling_eV": 0.46, "r²SCAN_gap_with_the_coupling_eV": 0.45, "valence_top_at": "Γ", "conduction_bottom_at": "zone-boundary point k = (1, 0, 0)", "valence_spin_splitting_meV": 0, "valence_spin_splitting_coefficient_α_eV_Å": 0, "conduction_spin_splitting_meV": 0, "conduction_spin_splitting_coefficient_α_eV_Å": 0}, "structure": {"cell": {"a": 15.753, "b": 4.816, "c": 11.434, "beta": 118.91}, "sites": [["Sr", "4i", 0.1854, 0, 0.285], ["Sr", "4i", 0.4128, 0, 0.0963], ["Sn", "2a", 0, 0, 0], ["I", "4i", 0.195, 0, 0.7931], ["I", "4i", 0.3905, 0, 0.5817]], "relaxed_in": "r²SCAN+rVV10", "starting_structure": "a guess, made by putting other elements into another crystal's structure, and relaxing or resizing it with learned potentials"}, "ground_state": {"method": "r²SCAN+rVV10", "program": "dft", "energy_above_hull_meV_per_atom": 0, "magnetic_order": "none"}, "notes_on_the_results": {"notes": ["Without the coupling, neither edge is a threefold level that lies clear of the other bands, so no split-off energy is given.", "The remaining notes are on the crystal's structure and ground state.", "In r²SCAN+rVV10, a gap as narrow as this crystal's is often half the real one, or less."]}, "run_times": {"this_property": ["r²SCAN single point, 2 runs (9 atoms): 9 s (30 k-points) and 43 s (108 k-points) on 4 vCPUs.", "r²SCAN single point with band energies (9 atoms, 81 k-points, bands at 115 k-points): 10 s on 16 vCPUs (AMD EPYC).", "r²SCAN single point with band energies (9 atoms, 81 k-points, bands at 21 k-points): 18 s on 4 vCPUs (AMD EPYC).", "r²SCAN+SOC single point with band energies (9 atoms, 48 k-points, with a search for the band edges over many further k-points): 21 s on 16 vCPUs (Intel Xeon).", "Together these used 13 vCPU-minutes."]}}